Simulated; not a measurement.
{"formula": "Ta4Cu3", "space_group": "P6/mmm", "property": "electric field gradients and quadrupole couplings", "method": {"name": "r²SCAN", "program": "dft", "known_error": "In our tests on 74 crystals, 83 quadrupole couplings of various elements lay typically 10% from the measured ones, and within 25% four times in five, though small ones can be far off."}, "notes": ["The gradients are for atoms at rest. Vzz is the tensor's principal value of largest size. A coupling is the size of eQVzz/h, for the isotope's tabulated quadrupole moment Q (Stone, IAEA, INDC(NDS)-0833, 2021). A site's number counts its element's sites in the structure's order.", "Spin–orbit coupling is left out, which can move the gradients at and beside Ta. In our tests it moved some heavy elements' by next to nothing, and Bi's in Bi₂Se₃ by over half."], "caution": "Some of these results are doubtful; see the notes after them.", "structure": {"cell": {"a": 4.926, "c": 5.043}, "sites": [["Ta", "2c", "1/3", "2/3", 0], ["Ta", "2e", 0, 0, 0.2425], ["Cu", "3g", 0.5, 0, 0.5]], "relaxed_in": "r²SCAN", "starting_structure": "a calculated one from the Alexandria database"}, "values": {"sites": {"Ta1": {"Vzz_1e21_V_per_m2": 11.9, "asymmetry": 0.0, "isotope": "181Ta", "quadrupole_coupling_size_MHz": 910, "highest_NQR_line_MHz": 195}, "Ta2": {"Vzz_1e21_V_per_m2": 29.3, "asymmetry": 0.0, "isotope": "181Ta", "quadrupole_coupling_size_MHz": 2245, "highest_NQR_line_MHz": 481}, "Cu": {"Vzz_1e21_V_per_m2": -0.84, "asymmetry": 0.49, "Vzz_axis": "along c", "isotope": "63Cu", "quadrupole_coupling_size_MHz": 4.49, "highest_NQR_line_MHz": 2.33}}}, "ground_state": {"method": "r²SCAN", "program": "dft", "energy_above_hull_meV_per_atom": 25, "magnetic_order": "none"}, "notes_on_the_results": {"notes": ["By Löwdin's projections, Cu's d orbitals hold 9.63 electrons, and dxy + dx²−y² − (dxz + dyz)/2 − dz² is +0.03, with z along the axis of Vzz. These counts move charge from anions to cations, so they compare only between sites with like neighbours, and to about 0.03 electron. A positive imbalance makes Vzz more positive, but uneven p orbitals, which aren't counted, often outweigh it.", "At Ta1 and Ta2, a coarser mesh of k-points may change the gradient by up to a quarter, or by 0.04 × 10²¹ V/m² where it is small."]}, "run_times": {"this_property": ["r²SCAN single point with electric field gradients (7 atoms, 4,624 k-points): 14 s on 16 vCPUs (AMD EPYC).", "r²SCAN single point with electric field gradients (7 atoms, 13×13×13 k-mesh): 17 s on 4 vCPUs (AMD EPYC).", "r²SCAN single point (7 atoms, 10×10×10 k-mesh): 16 s on 4 vCPUs (AMD EPYC).", "Together these used 5.9 vCPU-minutes."]}}